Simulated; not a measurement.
{"formula": "BaMgCrF7", "space_group": "P2_1/c", "property": "Bader charges", "method": {"name": "r²SCAN+U (U = 1 eV on Cr), with Bader's analysis of the density", "program": "our DFT code", "known_error": "In our tests on over 100 crystals, our DFT code's and VASP's mean charges of an element differed by 0.01 e in the median, and by about 0.3 e at most, in perchlorates, where our DFT code's match a calculation with all the electrons."}, "notes": ["Sites are numbered by element in the order of the structure's list, and are given only where an element's atoms differ by 0.05 e or more.", "A Bader charge is not an oxidation state: in a salt it's usually smaller, and in an alloy it also counts how the atoms share the space.", "Our own script averages the atoms' charges, and gives any maximum of the density on a bond between two like atoms of a non-metal or metalloid to those atoms.", "The remaining notes are on the crystal's structure and ground state.", "In our tests on five chlorides and bromides, the gap in r²SCAN with a U was up to 1.5 eV too narrow. We have tested no fluoride, whose gap may be several eV too narrow.", "r²SCAN+U can choose the wrong magnetic order, or give one to a crystal that really has none."], "caution": "The crystal's structure or ground state is in some doubt; see the notes after the results.", "structure": {"cell": {"a": 5.516, "b": 9.807, "c": 9.554, "beta": 93.04}, "sites": [["Ba", "4e", 0.2385, 0.1784, 0.0006], ["Mg", "4e", 0.1948, 0.6054, 0.811], ["Cr", "4e", 0.3057, 0.6137, 0.187], ["F", "4e", 0.0267, 0.7123, 0.2495], ["F", "4e", 0.1165, 0.5426, 0.6267], ["F", "4e", 0.1297, 0.047, 0.6312], ["F", "4e", 0.2424, 0.6902, 0.0012], ["F", "4e", 0.3833, 0.5447, 0.3665], ["F", "4e", 0.3906, 0.0503, 0.3736], ["F", "4e", 0.4744, 0.7211, 0.7466]], "relaxed_in": "r²SCAN+U (U = 1 eV on Cr)", "starting_structure": "a calculated one from the Materials Project"}, "values": {"mean_charges_e": {"Ba": 1.77, "Mg": 1.79, "Cr": 2.06, "F": -0.8}, "charges_of_unlike_sites_e": {"F1": -0.8, "F2": -0.86, "F3": -0.8, "F4": -0.81, "F5": -0.75, "F6": -0.79, "F7": -0.8}, "mean_basin_volumes_Å3": {"Ba": 23.3, "Mg": 4.5, "Cr": 7.4, "F": 13.4}}, "ground_state": {"method": "r²SCAN+U", "program": "our DFT code", "energy_above_hull_meV_per_atom": 8, "magnetic_order": "ferromagnetic", "kind_of_order_is_decided_in_this_method": false}, "notes_on_the_results": {"notes": ["The remaining notes are on the crystal's structure and ground state.", "The magnetic order is undecided, since the lowest states are too close to rank with confidence.", "The gap depends on the order: in r²SCAN+U and on the same k-points, another state, with opposed spins and no net moment, has a gap that is 0.07 eV wider."]}, "run_times": {"this_property": ["Our DFT code, r²SCAN+U single point with Bader charges (40 atoms, 84 k-points, spin-polarised): 85 s on 16 vCPUs (AMD EPYC)."]}}